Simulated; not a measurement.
{"formula": "Y3Ru4Si12", "space_group": "Cmce", "property": "pair of antisites", "of": {"defect": "Ru and Si on each other's sites", "charge": 0}, "method": {"name": "r²SCAN supercell, relaxed in a fixed cell", "program": "dft", "known_error": "It wasn't checked against measurement; in our tests larger cells changed it by up to 0.52 eV, and may change it by more where the two atoms aren't neighbours or leave their sites."}, "notes": ["Two nearby atoms of unlike elements, from among Ru, Si and Y, were exchanged in a supercell of 76 atoms that repeats every 10.1 Å, and all atoms were relaxed in the fixed cell.", "An element's sites are numbered in the order in which the structure lists them."], "values": {"energy_to_exchange_two_nearby_atoms_eV": 2.64}, "structure": {"cell": {"a": 18.462, "b": 8.107, "c": 8.111}, "sites": [["Y", "4a", 0, 0, 0], ["Y", "8e", 0.25, 0.2467, 0.25], ["Ru", "8d", 0.1689, 0, 0], ["Ru", "8f", 0, 0.127, 0.6273], ["Si", "8d", 0.2944, 0, 0], ["Si", "8f", 0, 0.1661, 0.3342], ["Si", "16g", 0.1171, 0.004, 0.7271], ["Si", "16g", 0.1171, 0.2271, 0.5053]], "relaxed_in": "r²SCAN", "starting_structure": "a calculated one from the Materials Project"}, "ground_state": {"method": "r²SCAN", "program": "dft", "energy_above_hull_meV_per_atom": 6, "magnetic_order": "none"}, "notes_on_the_results": {"notes": ["The cheapest pair that stays exchanged is Ru1–Si1 (2.32 Å), whose exchange takes 2.64 eV.", "The mean distance to the atoms that were nearest to each site goes from 2.39 to 2.49 Å with Si on Ru1's site (1 Ru and 4 Si, which end at 2.31 to 2.53 Å) and from 2.43 to 2.39 Å with Ru on Si1's site (5 Si).", "A learned potential (PET-OMat) gave DFT its first guesses, and found no other low minimum by pushing the atoms around this pair, leaving aside any in which it goes back. Also relaxed: Ru1–Si3 (2.41 Å), 0.13 eV higher; Ru2–Si3 (2.51 Å), 0.16 eV higher; Ru1–Si4 (2.41 Å), 0.18 eV higher; Ru2–Si4 (2.51 Å), 0.20 eV higher; Ru2–Si2 (2.37 Å), 0.62 eV higher; Ru2–Si2 (2.40 Å), 1.14 eV higher; Si1–Y2 (6.44 Å) from its first guess, 3.84 eV higher; another Si1–Y2 (6.44 Å) from its first guess, 3.84 eV higher; Si1–Y2 (6.46 Å) from a pushed guess, 3.91 eV higher; another Si1–Y2 (6.46 Å) from a pushed guess, 3.91 eV higher; Ru1–Y2 (3.25 Å), 4.05 eV higher; Si1–Y2 (6.46 Å) from its first guess, 4.16 eV higher; and 10 more. Part of that comparison is only on the relaxation's coarser k-points. Ru1–Y1 (3.12 Å), Si1–Y2 (2.96 Å), Si1–Y2 (3.00 Å) and another Ru1–Y1 (3.12 Å) don't count, since on relaxing one of the two atoms goes back to its own site. Further pairs were relaxed only with that potential, which puts Ru2–Si1 (4.07 Å), Si4–Y1 (3.09 Å), Si3–Y1 (3.09 Å) and 11 more higher, though it can misrank them."]}, "run_times": {"this_property": ["The learned potential PET-OMat, relaxations of a supercell with an antisite pair, 2 runs (76 atoms): 77 s (25 defect positions) and 2.5 min (10 defect positions) on 16 vCPUs (AMD EPYC).", "r²SCAN relaxation in a fixed cell, 21 runs (76 atoms, 18 k-points): from 62 s (5 steps) to 5.3 min (28 steps) on 16 vCPUs, summing to 46 min.", "r²SCAN single point, 44 runs: from 15 s (38 atoms, 36 k-points) to 3.9 min (76 atoms, 120 k-points) on 16 vCPUs, summing to 81 min.", "Together these used 35 vCPU-hours.", "Its runs, timed or not, include those on the perfect crystal."]}}